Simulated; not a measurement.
{"formula": "C14H32Gd2O28", "space_group": "P-1", "property": "magnetic ordering temperature, exchange couplings and magnons", "method": {"name": "r²SCAN+rVV10 fit to collinear orders' energies, with a classical Monte Carlo", "program": "The DFT code and UppASD 6.0.2", "known_error": "Our tests had too few crystals with such spins to give its error."}, "notes": ["These values belong to the calculated collinear order, which may well not be the real one, and another order would have others.", "The couplings are from the energies of collinear orders, with the relaxed crystal held. 16 runs were made, in cells of up to 152 atoms. The k-meshes have 8 to 16 points.", "The model leaves out anisotropy, which can hold a collinear order against a small gain.", "The Curie–Weiss temperature is much rougher than an ordering temperature, and can have the wrong sign where couplings compete.", "A coupling's neighbours are the number of such pairs that an atom of its first site has, on average.", "With the same couplings, quantum spins S would have mean-field and Curie–Weiss temperatures (S + 1)/S times as large as these classical ones.", "The model leaves out the spins' dipolar energy, which matters where they order at a few kelvin.", "The remaining notes are on the crystal's structure and ground state.", "The gap in r²SCAN+rVV10 is typically 20 to 30% too narrow, by our tests.", "r²SCAN+rVV10 can choose the wrong magnetic order, or give one to a crystal that really has none."], "caution": "Some of these results are doubtful; see the notes after them.", "values": {"curie_temperature_K": null, "mean_field_temperature_K": null, "curie_weiss_temperature_K": -0.14, "model_keeps_the_order": false, "magnon_bandwidth_meV": null, "mean_spins_with_what_they_induce_μB": {"Gd": 7.0}, "chief_couplings": [{"pair": "Gd–Gd", "distance_Å": 6.08, "neighbours": 2, "J_meV": 0.0}, {"pair": "Gd–Gd", "distance_Å": 6.3, "neighbours": 1, "J_meV": -0.03}, {"pair": "Gd–Gd", "distance_Å": 7.66, "neighbours": 1, "J_meV": 0.0}, {"pair": "Gd–Gd", "distance_Å": 7.72, "neighbours": 1, "J_meV": 0.0}, {"pair": "Gd–Gd", "distance_Å": 8.68, "neighbours": 2, "J_meV": 0.0}]}, "structure": {"cell": {"a": 6.078, "b": 8.679, "c": 12.982, "alpha": 100.67, "beta": 101.69, "gamma": 96.91}, "sites": [["Gd", "2i", 0.2511, 0.2226, 0.224], ["H", "2i", 0.0613, 0.7514, 0.426], ["H", "2i", 0.1552, 0.64, 0.9976], ["H", "2i", 0.1173, 0.3554, 0.789], ["H", "2i", 0.1757, 0.1136, 0.6848], ["H", "2i", 0.1807, 0.9272, 0.3149], ["H", "2i", 0.1663, 0.3183, 0.4538], ["H", "2i", 0.2138, 0.5189, 0.0688], ["H", "2i", 0.2522, 0.9831, 0.5191], ["H", "2i", 0.3003, 0.591, 0.5005], ["H", "2i", 0.3697, 0.495, 0.7435], ["H", "2i", 0.2843, 0.4559, 0.8942], ["H", "2i", 0.3501, 0.758, 0.8579], ["H", "2i", 0.366, 0.2231, 0.8741], ["H", "2i", 0.4232, 0.3087, 0.6027], ["H", "2i", 0.46, 0.2082, 0.0306], ["H", "2i", 0.4656, 0.8965, 0.1112], ["C", "2i", 0.0511, 0.9297, 0.0185], ["C", "2i", 0.0795, 0.9527, 0.5302], ["C", "2i", 0.0906, 0.991, 0.6508], ["C", "2i", 0.2324, 0.8842, 0.7073], ["C", "2i", 0.2488, 0.5952, 0.2896], ["C", "2i", 0.3964, 0.5109, 0.4591], ["C", "2i", 0.4653, 0.576, 0.3668], ["O", "2i", -0.0023, 0.7979, 0.9534], ["O", "2i", 0, 0.2134, 0.5105], ["O", "2i", 0.1313, 0.0305, 0.3292], ["O", "2i", 0.1354, 0.7967, 0.7577], ["O", "2i", 0.158, 0.7165, 0.313], ["O", "2i", 0.1686, 0.4847, 0.2085], ["O", "2i", 0.1809, 0.9588, 0.1108], ["O", "2i", 0.2573, 0.5639, 0.0116], ["O", "2i", 0.2607, 0.3607, 0.4086], ["O", "2i", 0.2793, 0.3867, 0.8231], ["O", "2i", 0.3893, 0.1275, 0.9027], ["O", "2i", 0.4267, 0.5399, 0.6862], ["O", "2i", 0.4349, 0.8915, 0.6988], ["O", "2i", 0.4948, 0.2547, 0.1095]], "relaxed_in": "r²SCAN+rVV10", "starting_structure": "a measured one from the Crystallography Open Database"}, "ground_state": {"method": "r²SCAN+rVV10", "program": "dft", "energy_above_hull_meV_per_atom": 91, "magnetic_order": "ferromagnetic", "kind_of_order_is_decided_in_this_method": false}, "notes_on_the_results": {"notes": ["They are fitted to E = −Σ J e·e over pairs of unit vectors, so a positive J favours parallel spins. There are 7 couplings, out to 8.9 Å, which take in those of longer bonds. Of the couplings, 2 are too small to tell from none, and taken as none. The fit misses the energies by 0.00 meV per spin, where those energies span 0.04 meV per spin.", "All of one atom's couplings add up to: Gd −0.04 meV.", "Cooled in UppASD, the model ends in another collinear order, 0.04 meV per spin below this order. In that state the Gd–Gd pairs at 6.08 Å that are parallel in this order have a mean cosine of −1.00, and the Gd–Gd pairs at 6.30 Å that are parallel in this order have a mean cosine of −1.00.", "In a classical Monte Carlo (UppASD) the cooled state orders at 0.02 K, against 0.14 K in mean field. Since that state isn't the collinear order that was calculated, neither of its temperatures is given as a value.", "The remaining notes are on the crystal's structure and ground state.", "The magnetic order is undecided, since the lowest states are too close to rank with confidence."]}, "run_times": {"this_property": ["r²SCAN+rVV10 single point, 16 runs (spin-polarised): from 22 s (76 atoms, 16 k-points) to 57 s (152 atoms, 12 k-points) on 16 vCPUs (AMD EPYC), summing to 9.5 min.", "UppASD, classical Heisenberg Monte Carlo temperature scan with the model's ground state (2 spins and 7 couplings per cell, supercells of some thousands of spins): 24 s on 16 vCPUs (AMD EPYC).", "Together these used 2.6 vCPU-hours."]}}